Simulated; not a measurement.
{"formula": "Sr2Pd3PtAs4", "space_group": "P-4m2", "property": "band gap", "method": {"name": "HSE06, without phonons or spin–orbit coupling, but for the values that name the coupling", "program": "dft", "known_error": "In our tests HSE06 closed several narrow gaps, of up to 0.3 eV, and an optical one of 0.75 eV. A zero can also be false where the real crystal has a lower symmetry."}, "values": {"band_gap_eV": 0.0, "band_gap_with_spin_orbit_eV": 0.0}, "structure": {"cell": {"a": 4.479, "c": 9.974}, "sites": [["Sr", "2g", 0, 0.5, 0.252], ["Pd", "1a", 0, 0, 0], ["Pd", "2g", 0, 0.5, 0.6204], ["Pt", "1b", 0.5, 0.5, 0], ["As", "1c", 0.5, 0.5, 0.5], ["As", "1d", 0, 0, 0.5], ["As", "2g", 0, 0.5, 0.8725]], "relaxed_in": "r²SCAN", "starting_structure": "a calculated one from the Alexandria database"}, "ground_state": {"method": "r²SCAN", "program": "dft", "energy_above_hull_meV_per_atom": 60, "band_gap_eV": 0.0, "band_gap_with_spin_orbit_eV": 0.0, "magnetic_order": "none"}, "notes_on_the_results": {"notes": ["When HSE06 is made self-consistent with spin–orbit coupling, there is still no gap."]}, "run_times": {"this_property": ["HSE06 single point with band energies (10 atoms, 72 k-points, bands at 3 k-points): 41 s on 16 vCPUs (AMD EPYC).", "r²SCAN+SOC single point with band energies (10 atoms, 128 k-points, with a search for the band edges over many further k-points): 21 s on 16 vCPUs (AMD EPYC).", "HSE06+SOC single point (10 atoms, 72 k-points): 3.2 min on 16 vCPUs (AMD EPYC).", "Together these used 67 vCPU-minutes."]}}